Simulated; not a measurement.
{"material": "amorphous La₄₂Ta₃₁Ge₂₇ oxide", "nominal_atomic_percent": {"Ge": 9.17, "La": 14.26, "O": 66.04, "Ta": 10.53}, "how_its_cells_were_made": "The learned potential PET-MAD-S 1.6 cooled 6 melts of about 98 atoms (starting temperature 3900 to 4400 K) at 86 to 96 K/ps, with its pressure corrected to DFT's, to 45% of their starting temperature, and then to 300 K in a few ps. VASP, in r²SCAN+rVV10 without spin, then relaxed each glass's atoms and volume at 0 K. Springs kept the hot anions from pairing. So fast a quench leaves more disorder than a real glass has, and the composition may really crystallise or unmix.", "cell": "Number 5 of 6. One cell's values scatter about the glass's.", "atoms_in_the_cell": {"Ge": 9, "La": 14, "O": 64, "Ta": 10}, "structure": {"method": "A learned potential's quench, last relaxed in r²SCAN+rVV10 by our DFT code.", "cubic_cell_side_angstrom": 11.297, "positions_angstrom": {"Ge": [[0.47, 11.18, 0.36], [1.33, 8.48, 9.17], [5.41, 9.01, 4.12], [6.5, 5.24, 9.38], [6.56, 7.53, 10.86], [7.29, 8.09, 6.43], [9.27, 10.23, 9.82], [5.64, 1.03, 2.16], [7.91, 3.3, 7.29]], "La": [[5.69, 4.97, 1.38], [0.47, 5.1, 3.53], [10.68, 8.02, 0.91], [2.81, 2.47, 0.69], [4.67, 9.13, 8.14], [8.38, 7.04, 3.34], [4.34, 0.96, 5.56], [2.09, 9.42, 5.2], [7.58, 1.95, 11.05], [3.96, 9.6, 0.85], [5.31, 5.24, 5.37], [9.72, 6.66, 8.49], [2.67, 6.1, 10.85], [8.25, 10.94, 3.33]], "O": [[5.1, 7.29, 3.99], [4.16, 7.17, 1.3], [5.64, 0.19, 7.5], [10.06, 10.96, 11.22], [0.31, 5.23, 6.34], [3.16, 2.25, 9.1], [6.94, 4.13, 10.65], [0.31, 0.64, 1.95], [7.0, 4.75, 3.53], [9.39, 8.55, 10.04], [7.26, 7.03, 1.09], [11.24, 9.76, 6.11], [7.1, 0.37, 1.4], [8.7, 2.24, 3.21], [5.69, 2.6, 1.35], [1.26, 1.05, 10.6], [3.01, 7.95, 6.86], [6.93, 3.41, 5.83], [2.38, 5.38, 8.46], [7.68, 11.05, 9.76], [7.88, 4.8, 8.13], [9.24, 9.05, 2.61], [7.14, 8.91, 4.82], [9.57, 10.78, 8.17], [3.81, 4.32, 0.27], [0.17, 2.94, 4.83], [1.31, 9.7, 0.67], [5.93, 1.08, 3.88], [10.49, 0.49, 4.48], [3.1, 8.85, 3.16], [0.65, 7.59, 7.75], [1.83, 3.04, 7.07], [1.11, 4.12, 11.15], [8.76, 7.22, 6.31], [5.84, 7.21, 6.77], [5.17, 4.58, 8.4], [7.44, 6.84, 9.42], [3.68, 10.91, 9.88], [5.33, 6.25, 10.46], [2.83, 11.05, 7.25], [1.5, 2.94, 2.66], [9.52, 4.94, 4.32], [1.68, 6.49, 1.92], [4.54, 9.83, 5.41], [3.9, 5.17, 3.34], [8.32, 0.13, 6.07], [0.99, 10.21, 9.11], [9.33, 3.06, 6.26], [3.24, 5.1, 6.24], [10.68, 3.85, 8.53], [7.69, 1.94, 8.34], [1.85, 6.87, 4.74], [4.03, 0.52, 1.64], [9.73, 2.65, 11.27], [10.28, 6.41, 2.37], [9.9, 5.58, 10.65], [0.04, 1.31, 7.16], [5.73, 9.0, 10.55], [3.01, 8.26, 9.62], [7.21, 9.34, 7.68], [5.79, 9.78, 2.64], [4.43, 2.98, 6.48], [0.58, 7.38, 10.29], [2.12, 0.59, 4.39]], "Ta": [[10.33, 11.28, 6.36], [0.06, 3.34, 6.73], [1.94, 6.4, 6.71], [2.37, 0.4, 8.95], [8.3, 3.59, 4.34], [3.23, 6.91, 2.93], [10.71, 3.97, 10.45], [0.72, 1.49, 3.61], [3.48, 3.77, 7.89], [7.43, 11.3, 7.79]]}}, "density": {"method": "The volume that VASP's r²SCAN+rVV10 gave after the learned potential's quench.", "known_error": "It was 4% from the measured density (root mean square) in 45 oxide glasses and dense films.", "g_per_cm3": 6.26}, "thermal_conductivity": {"method": "Calculated by the harmonic theory of Allen and Feldman, in r²SCAN+rVV10 without spin, by our plane-wave PAW DFT code. That relaxed the cell's atoms again at its volume, to 0.003 eV/Å, and found its force constants by perturbation theory, at 500 eV and Γ. They were interpolated to 4×4×4 wavevectors, with the long-ranged forces of the Born charges. A mode's diffusivity sums its couplings to the others by the heat flux, and we gave that sum's delta function a Gaussian's standard deviation of 1 meV, which is four spacings of the lower half of the modes. The modes have Bose–Einstein statistics, and the structure is frozen at every temperature. Anharmonicity, the long free paths of sound waves, any electrons' heat and a film's interfaces are left out.", "known_error": "It usually reads low, and it failed its check on films. For about 55 bulk oxide glasses at room temperature, it gave a median 0.8 of the measured value, and 0.65 to 1.1 for eight in ten. About a quarter of those were measured as diffusivities, which we multiplied by our own heat capacities. For 19 oxide and nitride films the median was 0.8 too, but that range was 0.5 to 1.6, and it predicted the changes between one laboratory's films no better than assuming none. In–Zn and In–Ga–Zn oxides read 0.45 to 0.75, and no oxide of Hf or Zr could be checked. Other temperatures are nearly unchecked, and the cold values can be much lower still, as Si₃N₄'s was at 100 K.", "at_300_k_w_per_m_k": 0.634, "along_x_y_and_z_at_300_k_w_per_m_k": [0.61, 0.681, 0.613], "by_temperature_w_per_m_k": {"100 K": 0.369, "150 K": 0.475, "200 K": 0.547, "250 K": 0.598, "300 K": 0.634, "400 K": 0.681, "500 K": 0.708, "600 K": 0.724}}, "dielectric_response": {"method": "Perturbation theory in r²SCAN+rVV10 by our DFT code, on a shifted 2×2×2 mesh, with the ions' part from the harmonic modes at Γ. One soft mode can dominate that part in a cell.", "known_error": "These weren't themselves checked against measurements. In 356 oxide cells both constants were a median 2% above those of a method in VASP, whose static constant erred by about 25% against measured oxides. That one was 1.6 to 1.8 times too high for five of nine films with much La or Zr, and only 0.4 to 0.6 of the four highest measured constants, those of Nb₂O₅, SrTa₂O₆, LaLuO₃ and a bismuth borate.", "electronic_dielectric_constant": 3.8, "static_dielectric_constant": 16.5, "mean_born_charges_e": {"Ge": 3.46, "La": 4.23, "O": -2.25, "Ta": 5.38}}, "run_times": ["r²SCAN+rVV10 relaxation, perturbation theory with a field and Allen–Feldman sums in our DFT code (97 atoms): 593 s on 16 vCPUs (AMD EPYC)."]}